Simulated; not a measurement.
{"material": "amorphous SiO₂/largely crystalline HfO₂ with an oxide layer of C", "family": "dipole layers between amorphous silica and largely crystalline hafnia", "design": {"dopant": "C", "codopant": null, "share": 50}, "added_cations_1e14_per_cm2": {"C": 7.26}, "method": "Learned potentials made this structure. NEP89 quenched the two films, and PET-MAD relaxed them, and then, with every mass set to 25 u, melted the middle of the stack at 5000 K, held it at 3200 K for 4.5 ps, cooled it to 1400 K in 9 ps and then to 100 K, and relaxed it. r²SCAN at 500 eV (PAW, Γ point, dipole correction) then relaxed it for up to 12 steps, towards 0.12 eV/Å. Atoms tagged 0 stayed where the potentials put them, and those tagged 2 moved as one body. The undoped stacks' and crystalline oxides' values were calculated beforehand in the DFT code, with the same PAW files. A threshold shift is the vacuum step of a blank, which is the same stack with a layer of HfO₂, less this stack's. In trials with C alone, no chain of bonds joined the silica to the hafnia in 12 of 16 cells. The shift of such a cell is that of two separate faces with the oxide between them, and not of a bonded gate stack. About half of the carbon was free CO₂.", "check_against_measurements": "This method missed its check: for six elements, differences between mean shifts were 0.32 V off, where 0.25 was allowed and predicting no change gives 0.44. That supports a large change's direction, and not its size. The other quantities are unchecked. No measured shift was compared for C.", "limits": "There is no silicon channel, gate metal or fixed charge, and the layer was put at the interface by hand. The potentials have no explicit long-range electrostatics. PET-MAD's energies favour large dipoles more than r²SCAN's do, so it probably exaggerates differences between layers. The slab's free faces can set its gap. The melt's height is fixed by an assumed volume for each oxide, which the added thickness mostly repeats.", "note": "This is one small glass. Its step scatters from glass to glass by 0.6 to 1.2 V, depending on the layer, so only the mean of many is a prediction. A state's shares are as the DFT code divides it among the atoms, and another division would give other shares.", "zero_of_the_shifts": "The blank only adds HfO₂ to HfO₂, which should shift nothing, yet its vacuum step lies 0.26 ± 0.05 V from that of the stack with no layer, for an unknown cause. So the zero of these shifts is unsure by about that much, and those from the blank were mostly more negative than the measured ones.", "r2SCAN": {"vacuum_step_hafnia_less_silica_eV": -2.724, "slab_gap_eV": 3.325, "highest_filled_state_shares": {"O": 0.94, "Si": 0.02, "Hf": 0.03, "C": 0.0}, "lowest_empty_state_shares": {"O": 0.39, "Si": 0.0, "Hf": 0.61, "C": 0.0}, "threshold_shift_V": 1.116, "largest_force_left_eV_per_angstrom": 0.545, "dopants": {"C": {"effective_coordination_number": 2.18, "oxygen_bond_angstrom": 1.186, "share_of_its_oxygens_on_Si": 0.0, "share_of_its_oxygens_on_Hf": 0.33}}, "Si_O_Si_bridges": 47, "oxygens_on_one_Si": 2, "O_O_bonds": 0}, "structure_from_the_learned_potentials": {"cell_angstrom": [10.5, 10.5, 30.0], "elements": "O O O Si O Si O Si O O O Si Si O Si O Si O O Si O O O Si Si O O O Si Si O Si O Si O Si O Si O Si O O Si O Si O O O O Si O O O O O O O O O O Si O Si O Si O O O O O Si O Hf Hf O Hf O O O O O O Hf O Hf Hf O Hf O Hf O O O O O Hf Hf Hf O O Hf O Hf O O O O Hf Hf O O O Hf O O O Hf O O Hf O O O Hf O O O O O O Hf O Hf O O O Hf O O Hf O O Hf O O C C C O O O O C C O O O O O C O C O O O O O C", "tags": "111010011010001111101001000000111001010101100100101101010011110010001110222112122122121111221112111212121121212122121122212221212111212212121221111111111111111111111111", "positions_angstrom": [[2.617, 5.769, 9.784], [4.276, 1.859, 11.819], [4.541, 0.33, 9.693], [3.048, 6.274, 8.339], [6.915, 5.094, 12.066], [3.704, 4.766, 5.874], [3.866, 1.414, 7.384], [4.589, 0.325, 11.327], [0.779, 8.989, 11.924], [5.513, 8.206, 5.259], [8.788, 6.31, 13.644], [8.765, 9.824, 6.192], [5.03, 0.634, 8.201], [2.208, 0.648, 5.435], [2.326, 8.893, 11.327], [6.02, 10.093, 11.708], [5.632, 7.259, 8.959], [8.497, 8.812, 11.458], [8.624, 1.558, 9.653], [8.962, 6.721, 6.383], [5.204, 6.202, 10.192], [8.94, 5.704, 7.662], [10.147, 10.12, 5.347], [3.721, 6.085, 10.941], [7.987, 1.631, 8.178], [7.657, 6.452, 5.412], [0.04, 3.918, 8.82], [5.44, 9.821, 7.309], [5.764, 9.775, 5.702], [8.961, 4.293, 8.459], [3.364, 9.968, 11.962], [6.875, 8.714, 11.38], [1.108, 1.381, 9.052], [3.611, 1.467, 5.784], [2.461, 5.691, 5.271], [7.216, 6.238, 13.168], [8.666, 0.412, 7.381], [9.142, 1.927, 11.146], [1.766, 6.825, 7.517], [1.029, 10.253, 8.99], [6.324, 6.992, 7.456], [7.96, 4.445, 9.726], [4.015, 3.275, 11.029], [6.371, 1.542, 8.251], [6.106, 6.777, 5.851], [9.537, 0.576, 11.944], [8.414, 3.063, 7.529], [5.112, 5.533, 5.448], [2.169, 9.379, 9.774], [1.471, 6.856, 5.908], [6.5, 8.334, 9.809], [10.155, 9.766, 9.698], [4.819, 0.511, 5.107], [3.781, 4.712, 11.838], [8.879, 8.308, 6.788], [5.55, 3.475, 10.415], [3.632, 4.993, 7.494], [3.628, 3.132, 5.461], [3.111, 7.462, 11.588], [0.051, 2.756, 11.076], [9.879, 9.622, 11.291], [6.542, 7.589, 12.492], [1.202, 9.896, 5.854], [1.726, 8.403, 5.374], [7.03, 3.944, 10.977], [1.096, 9.805, 7.458], [4.09, 7.516, 8.537], [7.354, 10.024, 5.375], [7.887, 2.758, 11.744], [2.597, 3.127, 10.153], [0.999, 2.866, 9.746], [10.402, 6.494, 5.641], [4.056, 9.427, 24.459], [9.313, 9.422, 24.471], [5.203, 0.674, 24.893], [2.016, 5.679, 20.052], [0.409, 9.192, 18.73], [0.277, 2.422, 23.074], [1.439, 0.661, 21.156], [5.529, 5.926, 23.074], [5.199, 4.176, 24.888], [7.141, 2.496, 19.476], [4.052, 5.923, 24.458], [8.059, 2.422, 22.888], [0.262, 9.577, 20.61], [1.394, 0.674, 23.356], [6.296, 4.282, 21.328], [7.449, 9.377, 20.572], [4.568, 7.638, 21.92], [8.684, 6.202, 20.925], [0.28, 9.423, 23.076], [8.054, 5.925, 22.887], [10.311, 2.364, 19.522], [8.995, 4.265, 20.52], [3.82, 1.878, 20.052], [1.389, 7.672, 23.352], [10.071, 4.237, 18.653], [3.445, 8.731, 20.857], [3.518, 6.987, 19.777], [2.763, 0.678, 24.832], [9.471, 7.905, 18.29], [10.456, 7.668, 24.886], [5.548, 2.486, 20.658], [5.199, 7.674, 24.89], [1.306, 4.162, 21.284], [9.093, 0.221, 20.728], [8.017, 0.674, 24.85], [8.426, 5.883, 15.613], [4.054, 2.423, 24.461], [1.602, 4.127, 18.771], [2.802, 5.92, 22.87], [9.277, 7.456, 16.436], [1.39, 4.172, 23.354], [2.808, 9.434, 22.871], [2.738, 0.067, 16.402], [5.534, 9.427, 23.079], [8.628, 2.207, 20.689], [1.34, 8.235, 14.806], [2.76, 4.175, 24.827], [9.311, 2.419, 24.471], [0.274, 5.921, 23.071], [6.95, 7.364, 21.168], [8.014, 7.674, 24.844], [6.644, 4.174, 23.37], [10.456, 4.171, 24.889], [5.367, 9.39, 19.994], [2.807, 2.421, 22.87], [8.048, 6.243, 18.906], [2.76, 7.676, 24.822], [1.949, 1.428, 18.097], [5.033, 5.97, 20.883], [1.526, 7.919, 21.18], [9.308, 5.92, 24.47], [0.613, 5.768, 11.979], [8.013, 4.173, 24.844], [8.063, 9.431, 22.888], [1.958, 2.515, 20.228], [10.46, 0.671, 24.891], [3.838, 7.347, 16.349], [6.649, 0.675, 23.374], [1.974, 6.626, 17.524], [5.533, 2.424, 23.08], [6.644, 7.675, 23.371], [9.325, 8.101, 20.764], [3.494, 3.44, 15.443], [2.868, 2.769, 14.733], [5.973, 10.107, 15.129], [2.381, 0.713, 17.279], [3.715, 4.518, 20.496], [7.936, 9.042, 18.734], [6.636, 0.825, 21.295], [6.638, 5.857, 14.624], [2.912, 6.991, 16.924], [4.751, 9.963, 18.904], [10.472, 6.153, 19.434], [5.327, 0.086, 18.055], [2.224, 2.091, 14.049], [5.858, 5.843, 19.011], [3.46, 9.724, 19.008], [0.67, 9.171, 14.948], [0.013, 10.109, 15.12], [6.87, 6.039, 18.296], [6.565, 9.151, 15.409], [9.31, 4.501, 16.879], [6.838, 6.036, 17.064], [5.386, 0.561, 14.825], [0.768, 5.113, 14.198], [0.666, 5.453, 13.089]]}, "structure_after_r2SCAN": {"cell_angstrom": [10.5, 10.5, 30.0], "elements": "O O O Si O Si O Si O O O Si Si O Si O Si O O Si O O O Si Si O O O Si Si O Si O Si O Si O Si O Si O O Si O Si O O O O Si O O O O O O O O O O Si O Si O Si O O O O O Si O Hf Hf O Hf O O O O O O Hf O Hf Hf O Hf O Hf O O O O O Hf Hf Hf O O Hf O Hf O O O O Hf Hf O O O Hf O O O Hf O O Hf O O O Hf O O O O O O Hf O Hf O O O Hf O O Hf O O Hf O O C C C O O O O C C O O O O O C O C O O O O O C", "tags": "111010011010001111101001000000111001010101100100101101010011110010001110222112122122121111221112111212121121212122121122212221212111212212121221111111111111111111111111", "positions_angstrom": [[2.609, 5.78, 9.786], [4.229, 1.879, 11.822], [4.493, 0.35, 9.678], [3.048, 6.274, 8.339], [6.898, 5.1, 12.089], [3.704, 4.766, 5.874], [3.866, 1.414, 7.384], [4.554, 0.36, 11.304], [0.758, 8.988, 11.918], [5.513, 8.206, 5.259], [8.021, 6.509, 14.095], [8.765, 9.824, 6.192], [5.03, 0.634, 8.201], [2.208, 0.648, 5.435], [2.305, 8.896, 11.323], [6.022, 10.194, 11.651], [5.63, 7.274, 8.941], [8.454, 8.825, 11.457], [8.606, 1.556, 9.663], [8.962, 6.721, 6.383], [5.207, 6.226, 10.188], [8.94, 5.704, 7.662], [10.147, 10.12, 5.347], [3.715, 6.105, 10.937], [7.987, 1.631, 8.178], [7.657, 6.452, 5.412], [0.04, 3.918, 8.82], [5.44, 9.821, 7.309], [5.764, 9.775, 5.702], [8.961, 4.293, 8.459], [3.36, 9.966, 11.95], [6.834, 8.802, 11.29], [1.102, 1.377, 9.063], [3.611, 1.467, 5.784], [2.461, 5.691, 5.271], [6.729, 6.314, 13.117], [8.666, 0.412, 7.381], [9.124, 1.931, 11.151], [1.766, 6.825, 7.517], [1.017, 10.25, 8.988], [6.324, 6.992, 7.456], [7.959, 4.446, 9.736], [3.992, 3.295, 11.028], [6.371, 1.542, 8.251], [6.106, 6.777, 5.851], [9.506, 0.574, 11.96], [8.414, 3.063, 7.529], [5.112, 5.533, 5.448], [2.152, 9.372, 9.772], [1.471, 6.856, 5.908], [6.475, 8.411, 9.73], [10.138, 9.774, 9.702], [4.819, 0.511, 5.107], [3.783, 4.734, 11.828], [8.879, 8.308, 6.788], [5.538, 3.48, 10.425], [3.632, 4.993, 7.494], [3.628, 3.132, 5.461], [3.074, 7.462, 11.592], [0.038, 2.745, 11.076], [9.857, 9.621, 11.291], [6.331, 7.666, 12.304], [1.202, 9.896, 5.854], [1.726, 8.403, 5.374], [7.018, 3.95, 10.98], [1.096, 9.805, 7.458], [4.09, 7.516, 8.537], [7.354, 10.024, 5.375], [7.875, 2.77, 11.756], [2.579, 3.145, 10.152], [0.986, 2.864, 9.748], [10.402, 6.494, 5.641], [2.153, 10.433, 24.499], [7.41, 10.428, 24.511], [3.3, 1.68, 24.933], [0.204, 6.599, 20.118], [-1.488, 10.117, 18.791], [-1.626, 3.428, 23.115], [-0.438, 1.575, 21.22], [3.625, 6.932, 23.114], [3.296, 5.183, 24.928], [5.241, 3.577, 19.508], [2.149, 6.93, 24.498], [6.156, 3.429, 22.928], [-1.663, 10.522, 20.656], [-0.509, 1.68, 23.397], [4.53, 5.371, 21.356], [5.542, 10.339, 20.545], [2.679, 8.654, 21.953], [6.776, 7.108, 20.973], [-1.624, 10.43, 23.116], [6.151, 6.932, 22.928], [8.457, 3.268, 19.69], [7.183, 5.174, 20.699], [1.937, 2.811, 20.132], [-0.514, 8.679, 23.393], [8.283, 5.102, 18.843], [1.533, 9.724, 20.893], [1.654, 7.958, 19.827], [0.86, 1.685, 24.872], [7.626, 8.762, 18.375], [8.553, 8.675, 24.926], [3.614, 3.618, 20.642], [3.295, 8.681, 24.93], [-0.503, 5.121, 21.342], [7.167, 1.162, 20.706], [6.114, 1.681, 24.89], [6.929, 6.455, 15.773], [2.15, 3.43, 24.501], [-0.185, 5.027, 18.882], [0.899, 6.927, 22.91], [7.592, 8.153, 16.581], [-0.513, 5.178, 23.394], [0.904, 10.441, 22.911], [0.65, 1.084, 16.375], [3.631, 10.433, 23.12], [6.66, 3.147, 20.768], [-0.577, 9.258, 14.766], [0.856, 5.182, 24.867], [7.408, 3.426, 24.511], [-1.629, 6.927, 23.111], [5.05, 8.334, 21.187], [6.11, 8.681, 24.884], [4.741, 5.181, 23.41], [8.553, 5.177, 24.929], [3.472, 10.387, 20.034], [0.903, 3.428, 22.91], [6.212, 7.052, 18.941], [0.857, 8.682, 24.862], [0.013, 2.376, 18.188], [3.246, 7.044, 20.874], [-0.361, 8.906, 21.239], [7.405, 6.926, 24.51], [0.171, 5.964, 12.674], [6.11, 5.18, 24.884], [6.16, 10.438, 22.928], [0.078, 3.41, 20.339], [8.557, 1.678, 24.931], [1.954, 8.525, 16.522], [4.745, 1.682, 23.414], [0.132, 7.56, 17.587], [3.63, 3.431, 23.12], [4.74, 8.682, 23.411], [7.424, 9.022, 20.798], [3.386, 4.097, 15.893], [2.769, 3.668, 15.012], [4.362, 10.302, 15.279], [0.362, 1.7, 17.3], [2.019, 5.462, 20.565], [6.038, 9.889, 18.75], [4.764, 1.903, 21.323], [5.625, 6.098, 14.292], [1.05, 8.048, 17.046], [2.846, 10.975, 18.947], [8.655, 7.064, 19.561], [3.427, 1.136, 18.133], [2.134, 3.237, 14.147], [3.983, 6.916, 18.923], [1.567, 10.696, 19.031], [-1.392, 10.062, 14.928], [-2.198, 10.871, 15.109], [5.049, 6.861, 18.255], [4.994, 9.4, 15.648], [7.64, 5.104, 17.046], [5.117, 6.64, 17.046], [3.736, 0.702, 14.905], [0.322, 5.708, 14.975], [0.226, 5.839, 13.822]]}, "run_times": ["melt and quench of 2 cells with the learned potential PET-MAD, 64 runs (168 atoms): 2,936 to 5,599 s each on 4 vCPUs (AMD EPYC).", "r²SCAN relaxation, 125 runs (168 atoms): 223 to 1,000 s each on 16 vCPUs (AMD EPYC, Intel Xeon).", "HSE06 single point, 3 runs (168 atoms): 396 to 629 s each on 16 vCPUs (AMD EPYC).", "r²SCAN relaxation (168 atoms): 431 s on 16 vCPUs (AMD EPYC)."]}